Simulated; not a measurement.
{"property": "energy of a planar fault", "host": "ZnSe", "host_structure": "zinc-blende", "fault": "coherent twin boundary on (1 1 1)", "series": ["The coherent twin boundary on (1 1 1) in zinc-blende crystals", "Planar faults in zinc-blende ZnSe"], "definition": "The energy is the excess over the perfect crystal, for each unit of the fault's area. The twin is a rotated one, which keeps the crystal's polarity.", "method": "r²SCAN, with plane waves and PAW, in a periodic cell of 44 atoms with no vacuum, and two boundaries in its 72 Å. The stacking defines the structure, so none was searched for. The atoms and the cell relaxed along the normal, keeping the threefold symmetry. The plane waves faded out smoothly about a cutoff of 450 eV, with Gaussian smearing of 0.01 eV, and energies are taken to zero width. It was relaxed on 7×7×1 k-points, and its energy is on 12×12×1. The DFT code's search for lower electronic states ran on each final structure, and included magnetic ones. HSE06, PBEsol and LDA repeated it as single points on r²SCAN's structures, at 300, 300 and 300 eV. The structures were scaled by 0.994 for PBEsol and 0.983 for LDA, which brings the pure host to that functional's own volume. HSE06 took the coarser mesh, and its energies add r²SCAN's change from that to the finer one. TASK gave band edges alone. There is no spin–orbit coupling, and no vibration or temperature. Neighbours are listed out to 2.99 Å, or to 1.22 times the nearest one's distance if that is more.", "known_errors": "Against measured intrinsic, I2 and single Shockley faults in 20 semiconductors, the median error was 10% (6 mJ/m²) in r²SCAN, 11% in HSE06, 18% in PBEsol and 29% in LDA. r²SCAN missed by a factor of 1.7 to 4.6 in ZnO, where it was low, and in GaN, InN, BeO, ZnS and ZnSe, where it was high. Other stackings' energies weren't checked. Cells half as long again moved 14 faults' energies by 1.2 mJ/m² (0.5%) on average, and at most by 9 (2.5%).", "fault_energy_mJ_per_m2": {"r2SCAN": 9.2, "HSE06": 6.4, "PBEsol": 9.5, "LDA": 11.0}, "agreement": "The methods agree on the sign. They span 4.6, or 51% of their mean size.", "beyond_DFT": {"about": "The random-phase approximation on r²SCAN's orbitals, in the DFT code, for unrelaxed and evenly spaced layers in a cell of 20 atoms, on 9×9×1 k-points, at 570 eV with screening to 300. The estimate adds its difference from r²SCAN there to r²SCAN's relaxed energy. On 19 measured faults such estimates had a median error of 16% (4 mJ/m²), against about 10% for r²SCAN.", "in_that_cell_mJ_per_m2": {"r2SCAN": 9.5, "RPA": 6.5}, "RPA_estimate_mJ_per_m2": 6.2}, "band_edges": {"about": "These are one-electron levels of the repeated cell, with no exciton. Each shift is from the perfect crystal's edge, aligned by the atoms' potentials midway between faults, and a narrowing over the gap means that the bands overlap. r²SCAN looked for the edges at the crystal's valleys and along lines of the plane's zone, and the other functionals took its best k-points, which are in the cell's first two reciprocal vectors. A share is a level's within 4 Å of a fault's middle, where 18% of the atoms lie. A level that the fault binds weakly or repels depends on the faults' spacing, and on the field that their steps of potential leave between them. A shift away from the gap comes from the repetition, and a lone fault has none. Against 12 measured falls of an exciton's energy at stacking faults, HSE06's narrowing had a median error of 23% (0.03 eV). It was within 15% for six of seven faults in 4H-SiC and 78% too large for the (4,1) fault, and 31 to 52% too small in GaN, ZnO and GaAs. Other boundaries' levels weren't checked. Cells half as long again moved five narrowings by 0.02 eV (14%) on average, and more than doubled 3C-SiC's, which is polar.", "HSE06": {"perfect_gap_eV": 2.42, "narrowing_eV": -0.003, "last_filled_level": {"shift_eV": 0.003, "share_near_a_fault": 0.22, "k_in_the_plane": [0.0, 0.0]}, "first_empty_level": {"shift_eV": 0.006, "share_near_a_fault": 0.17, "k_in_the_plane": [0.0, 0.0]}}, "r2SCAN": {"perfect_gap_eV": 1.875, "narrowing_eV": -0.003, "last_filled_level": {"shift_eV": 0.003, "share_near_a_fault": 0.22, "k_in_the_plane": [0.0, 0.0]}, "first_empty_level": {"shift_eV": 0.006, "share_near_a_fault": 0.16, "k_in_the_plane": [0.0, 0.0]}}, "TASK": {"perfect_gap_eV": 2.937, "narrowing_eV": -0.005, "last_filled_level": {"shift_eV": 0.003, "share_near_a_fault": 0.21, "k_in_the_plane": [0.0, 0.0]}, "first_empty_level": {"shift_eV": 0.008, "share_near_a_fault": 0.16, "k_in_the_plane": [0.0, 0.0]}}, "agreement_on_the_narrowing": "Every method is within 0.01 of zero."}, "rise_in_an_electron's_potential_energy_across_the_fault_towards_the_cation_face_eV": {"r2SCAN": 0.006, "HSE06": 0.009, "PBEsol": 0.004, "LDA": 0.0}, "at_the_fault_r2SCAN": {"energy_for_each_cell_of_the_plane_meV": 8.0, "area_of_that_cell_ang2": 13.9, "on_the_coarser_mesh_mJ_per_m2": 9.2, "expansion_along_the_normal_ang": 0.012, "before_relaxing_mJ_per_m2": 9.5, "layers_by_cubic_or_hexagonal_stacking": "ccccchcccccccccchccccc", "nearest_inequivalent_atoms": [{"element": "Se", "height_ang": -5.32, "stacking": "cubic", "neighbours_ang": "4 Zn at 2.454", "bader_charge_e": -0.84}, {"element": "Zn", "height_ang": -4.51, "stacking": "cubic", "neighbours_ang": "4 Se at 2.454", "bader_charge_e": 0.84}, {"element": "Se", "height_ang": -2.05, "stacking": "cubic", "neighbours_ang": "4 Zn at 2.454", "bader_charge_e": -0.84}, {"element": "Zn", "height_ang": -1.23, "stacking": "hexagonal", "neighbours_ang": "4 Se at 2.456", "bader_charge_e": 0.84}, {"element": "Se", "height_ang": 1.23, "stacking": "hexagonal", "neighbours_ang": "3 Zn at 2.454, 1 Zn at 2.459", "bader_charge_e": -0.84}, {"element": "Zn", "height_ang": 2.05, "stacking": "cubic", "neighbours_ang": "4 Se at 2.454", "bader_charge_e": 0.84}, {"element": "Se", "height_ang": 4.5, "stacking": "cubic", "neighbours_ang": "4 Zn at 2.454", "bader_charge_e": -0.84}, {"element": "Zn", "height_ang": 5.32, "stacking": "cubic", "neighbours_ang": "4 Se at 2.454", "bader_charge_e": 0.84}]}, "perfect_crystal_r2SCAN": {"space_group": "F-43m (216)", "unstrained_cell_to_which_the_indices_refer": {"a_ang": 5.667, "b_ang": 5.667, "c_ang": 5.667, "alpha": 90.0, "beta": 90.0, "gamma": 90.0}, "bulk_modulus_at_fixed_shape_and_sites_GPa": 65, "unstrained_gap_eV": 1.88, "atoms": [{"element": "Se", "neighbours_ang": "4 Zn at 2.454", "bader_charge_e": -0.84}, {"element": "Zn", "neighbours_ang": "4 Se at 2.454", "bader_charge_e": 0.84}]}, "structure_r2SCAN": {"space_group": "P6_3mc (186)", "cell_ang": [[4.007, 0.0, 0.0], [2.003, 3.47, 0.0], [0.0, 0.0, 71.999]], "atoms_ang": ["Zn 0.000 0.000 -0.012", "Se 0.000 0.000 2.442", "Zn 4.007 2.313 3.260", "Se 4.007 2.313 5.713", "Zn 2.003 1.157 6.531", "Se 2.003 1.157 8.985", "Zn 0.000 0.000 9.803", "Se 0.000 0.000 12.257", "Zn 4.007 2.313 13.074", "Se 4.007 2.313 15.528", "Zn 2.003 1.157 16.351", "Se 2.003 1.157 18.810", "Zn 4.007 2.313 19.630", "Se 4.007 2.313 22.083", "Zn 0.000 0.000 22.901", "Se 0.000 0.000 25.355", "Zn 2.003 1.157 26.173", "Se 2.003 1.157 28.626", "Zn 4.007 2.313 29.444", "Se 4.007 2.313 31.898", "Zn 0.000 0.000 32.716", "Se 0.000 0.000 35.170", "Zn 2.003 1.157 35.988", "Se 2.003 1.157 38.441", "Zn 4.007 2.313 39.259", "Se 4.007 2.313 41.713", "Zn 0.000 0.000 42.531", "Se 0.000 0.000 44.985", "Zn 2.003 1.157 45.803", "Se 2.003 1.157 48.256", "Zn 4.007 2.313 49.074", "Se 4.007 2.313 51.528", "Zn 0.000 0.000 52.351", "Se 0.000 0.000 54.810", "Zn 4.007 2.313 55.630", "Se 4.007 2.313 58.083", "Zn 2.003 1.157 58.901", "Se 2.003 1.157 61.354", "Zn 0.000 0.000 62.172", "Se 0.000 0.000 64.626", "Zn 4.007 2.313 65.444", "Se 4.007 2.313 67.898", "Zn 2.003 1.157 68.716", "Se 2.003 1.157 71.169"]}, "run_times": ["r²SCAN relaxation of the perfect crystal, in the DFT code (2 atoms): 9 s on 8 vCPUs (AMD EPYC).", "r²SCAN relaxation of a fault, with single points of it and of the perfect crystal, in the DFT code (44 atoms): 900 s on 16 vCPUs (Intel Xeon).", "HSE06 single points on r²SCAN's structures, in the DFT code (44 atoms): 1,417 s on 16 vCPUs (Intel Xeon 6975P-C).", "PBEsol search for the perfect crystal's volume, in the DFT code (2 atoms): 4 s on 8 vCPUs (AMD EPYC).", "PBEsol single points on r²SCAN's structures, in the DFT code (44 atoms): 152 s on 16 vCPUs (AMD EPYC 9755).", "LDA search for the perfect crystal's volume, in the DFT code (2 atoms): 4 s on 8 vCPUs (AMD EPYC).", "LDA single points on r²SCAN's structures, in the DFT code (44 atoms): 103 s on 16 vCPUs (AMD EPYC).", "TASK single points on r²SCAN's structures, in the DFT code (44 atoms): 411 s on 32 vCPUs (AMD EPYC 9755).", "r²SCAN single points with the RPA's energy, on short unrelaxed cells, in the DFT code (20 atoms): 2,018 s on 32 vCPUs (Intel Xeon)."]}